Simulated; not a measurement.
{"formula": "AuBr", "space_group": "I4_1/amd", "property": "refractive index and optical absorption", "method": {"name": "r²SCAN with spin–orbit coupling, by independent particles, with the shift that would give HSE06's gap without the coupling, and without excitons, local fields or phonons", "program": "dft", "known_error": "In our tests it missed 15 measured gaps of compounds of Tl, Pb or Bi by 0.4 eV on average, mostly too low, and eight refractive indices were 4% too high."}, "notes": ["Each transition is smeared by 0.1 eV, which limits how well an onset is placed.", "Local fields would lower the index and the absorption most for light polarised perpendicular to its chains.", "The onsets share the error of HSE06's gap. In our tests on 150 semiconductors to which it gave 1 to 4 eV, HSE06 missed the measured gap by 0.3 eV on average, and was up to about 1 eV too narrow in ionic ones.", "The remaining notes are on the crystal's structure and ground state.", "A real form can lie above another if it is made at high pressure or temperature. DFT can also misrank two forms, as r²SCAN puts rutile above anatase, and hcp Co above bcc.", "In our tests on compounds of Rh, Ir, Pd, Pt or Au with oxygen or a halogen, the gap in r²SCAN+rVV10 was typically 30 to 50% narrower than HSE06's, which may itself be too wide.", "With spin–orbit coupling a gap in r²SCAN+rVV10 is usually too narrow, so it needn't be nearer the real one than the gap without."], "structure": {"origin_choice": 2, "cell": {"a": 6.946, "c": 9.143}, "sites": [["Au", "8c", 0, 0, 0], ["Br", "8e", 0, 0.25, 0.1848]], "relaxed_in": "r²SCAN+rVV10", "starting_structure": "a measured one from the Crystallography Open Database"}, "values": {"refractive_index_at_long_wavelengths": 2.39, "electronic_permittivity": 5.69, "refractive_index_at_589_nm": 2.6, "refractive_index_at_589_nm_by_polarisation": {"across c": 2.53, "along c": 2.75}, "birefringence_at_long_wavelengths": 0.108, "birefringence_at_589_nm": 0.228, "abbe_number": null, "onset_of_direct_absorption_at_1_per_μm_eV": 2.21, "onset_above_band_gap_eV": 0.09, "onset_of_direct_absorption_at_10_per_μm_eV": 3.31, "direct_absorption_at_589_nm_per_μm": 0, "efficiency_of_an_ideal_solar_cell_0.5_μm_thick_by_direct_absorption_percent": 17.1}, "ground_state": {"method": "r²SCAN+rVV10", "program": "dft", "energy_above_hull_meV_per_atom": 34, "magnetic_order": "none"}, "notes_on_the_results": {"notes": ["Every transition is moved up by 0.39 eV, which without the coupling would make the least direct gap 2.45 eV, as in HSE06. The coupling narrows r²SCAN's least direct gap by 0.33 eV, to 1.73 eV, which the shift makes 2.12 eV. It narrows r²SCAN's band gap by 0.33 eV, and the same change turns the 2.45 eV in HSE06 into 2.12 eV.", "Some polarisation reaches 1 per μm at 2.12 eV, and at 2.59 eV all of them do, a spread of 0.47 eV. By axis, it is first reached at 2.59 eV across c and 2.12 eV along c.", "Up to 9 eV, the mean ε₂, smoothed by 0.1 eV, has peaks of 4.6 at 4.0 eV, 7.5 at 5.1 eV and 5.7 at 7.9 eV.", "The mean index rises by 0.1572 from 656 to 486 nm, for an Abbe number of 10.2, which doesn't count, since the crystal absorbs at or near those wavelengths.", "Sunlight (AM1.5G) offers 12.2 mA/cm² above the band gap of 2.12 eV, of which a film 500 nm thick on a mirror, with no reflection at its front, absorbs 10.2. With only the radiative loss of a perfect absorber with that gap, a film's efficiency would be 17.1%.", "Without the coupling, by the same functional and shift, absorption would reach 1 per μm at 2.54 eV, which is 0.09 eV above its band gap of 2.45 eV; the spread between polarisations would be 0.52 eV; the index at 589 nm would be 2.51; a film's efficiency would be 11.2%.", "The remaining notes are on the crystal's structure and ground state.", "Another structure of this formula, a measured one (COD 1510610) in space group P4_2/ncm, lies 25 meV per atom below the crystal."]}, "run_times": {"this_property": ["r²SCAN single point, 2 runs (8 atoms): 7 s (75 k-points) and 10 s (192 k-points) on 4 vCPUs (AMD EPYC).", "r²SCAN single point with band energies, 2 runs (8 atoms, 75 k-points): 6 s (bands at 3 k-points) and 9 s (bands at 34 k-points) on 4 vCPUs (AMD EPYC).", "HSE06 single point with band energies (8 atoms, 75 k-points, bands at 4 k-points): 19 s on 16 vCPUs (AMD EPYC).", "r²SCAN+SOC single point with band energies (8 atoms, 75 k-points, with a search for the band edges over many further k-points): 9 s on 16 vCPUs (AMD EPYC).", "r²SCAN+SOC single point with independent-particle optics (8 atoms, 75 k-points, 9,375-point k-mesh for the optics, 184 bands): 7.4 min on 16 vCPUs (AMD EPYC).", "r²SCAN single point with independent-particle optics (8 atoms, 75 k-points, 9,375-point k-mesh for the optics, 92 bands): 59 s on 16 vCPUs (AMD EPYC).", "r²SCAN single point with independent-particle optics (8 atoms, 75 k-points, 92 bands, k·p interpolation between the k-points): 30 s on 4 vCPUs (AMD EPYC).", "Together these used 2.4 vCPU-hours."]}}